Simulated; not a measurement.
{"formula": "Li2WO4", "space_group": "R-3", "property": "relaxed structure and ground state", "method": {"name": "optB86b-vdW", "program": "VASP 6.6.1", "in_general": "The crystal is relaxed with density functional theory in VASP, a plane-wave PAW code, using optB86b-vdW, a nonlocal van der Waals functional, with spin. DFT starts from a learned potential's guess (PET-MAD or PET-OMat) where that lies near the starting structure, and from the starting structure too where the guess goes far. A few collinear magnetic orders are tried wherever a moment survives, and the relaxation keeps the starting symmetry unless such an order lowers it. All this is at 0 K, for perfectly ordered crystals, without zero-point energy, spin–orbit coupling or a Hubbard U. VASP gives the energies, forces and stresses, and our own optimiser moves the atoms and the cell, with the stress corrected for the finite cutoff."}, "structure": {"cell": {"a": 14.398, "c": 9.612}, "sites": [["Li", "18f", 0.0194, 0.2113, 0.4137], ["Li", "18f", 0.024, 0.2145, 0.0845], ["W", "18f", 0.02, 0.2154, 0.7494], ["O", "18f", 0.001, 0.329, 0.7476], ["O", "18f", 0.091, 0.2161, 0.9036], ["O", "18f", 0.0881, 0.2136, 0.5941], ["O", "18f", 0.098, 0.2083, 0.2493]], "relaxed_in": "optB86b-vdW", "starting_structure": "a measured one from the Crystallography Open Database", "before_relaxation": {"space_group": "R-3", "cell": {"a": 14.361, "c": 9.602}, "sites": [["Li", "18f", 0.014, 0.205, 0.409], ["Li", "18f", 0.027, 0.214, 0.089], ["W", "18f", 0.0204, 0.2157, 0.7493], ["O", "18f", 0.001, 0.3285, 0.7498], ["O", "18f", 0.0909, 0.2147, 0.9007], ["O", "18f", 0.097, 0.2205, 0.5972], ["O", "18f", 0.0995, 0.2112, 0.25]]}}, "values": {"volume_Å3_per_atom": 13.69, "density_g_per_cm3": 4.53, "formation_energy_eV_per_atom": -2.381, "band_gap_eV": 5.08, "least_direct_gap_eV": 5.12, "magnetic_order": "none"}, "measured": ["Measured at an unlisted temperature: a = 14.361 Å and c = 9.602 Å (Zachariasen and Plettinger, Acta Crystallographica 14, 229, 1961; COD 2310515). The relaxed volume is 0.6% larger. In the measured cell, the relaxed fractional coordinates put every atom within 0.12 Å of its measured place."], "notes_on_the_results": {"notes": ["Relaxed Li₂WO₄: space group R-3, 42 atoms in the primitive cell, 13.69 Å³ per atom, 4.53 g/cm³", "Neighbours: Li1 and Li2 have 4 O at 1.94 to 1.99 Å [LiO₄ tetrahedron, angles 100 to 116°]. W has 4 O (3 at 1.79 and 1 at 1.80 Å) [WO₄ tetrahedron]. O1, O2, O3 and O4 have 1 W at 1.79 to 1.80 Å and 2 Li at 1.94 to 1.99 Å. The shortest Li–Li distance is 3.16 Å and Li–W 3.22 Å.", "Formation energy: −2.381 eV per atom, from bcc Li (space group Im-3m), bcc W (space group Im-3m) and O₂ molecules.", "Magnetism: no moments survive from a start with parallel spins.", "Band gap (optB86b-vdW): 5.08 eV, indirect, from Γ to a point near the zone-boundary point k = (1, 0, 0). The least direct gap is 5.12 eV, at a point near k = (0.02, 0.87, 0.02). Here k is in the reciprocal axes of the conventional cell."]}, "run_times": {"this_calculation": ["The learned potential PET-MAD, first guess at the structure, which DFT may not use (42 atoms): 15 s on 4 vCPUs (AMD EPYC).", "VASP, optB86b-vdW single point, 2 runs (42 atoms): 3.2 min (2×2×2 k-mesh, spin-polarised, light settings) and 3.4 min (54 k-points) on 32 vCPUs (AMD EPYC).", "The learned potential PET-OMat, finite-difference Hessian to precondition DFT's relaxation (42 atoms): 12 s on 4 vCPUs (Intel Xeon).", "VASP, optB86b-vdW relaxation (42 atoms, 2×2×2 k-mesh, 3 steps): 7.5 min on 32 vCPUs (AMD EPYC).", "VASP, optB86b-vdW single point with band energies (42 atoms, 3×3×3 k-mesh, bands at 90 k-points): 12 min on 32 vCPUs (AMD EPYC).", "Together these used 14 vCPU-hours."]}}